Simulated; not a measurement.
{"formula": "Tl2CdF4", "space_group": "I4/mmm", "property": "relaxed structure and formation energy", "method": {"name": "r²SCAN", "program": "our DFT code", "known_error": "On oxides and halides in our tests, it missed measured formation enthalpies by 0.07 eV per atom and volumes by 1% on average. Its competing phases and elements may have used any of our builds. Put on one zero, their energies agreed within 0.13 meV per atom in nine of ten, but about one magnetic run in fifty ended in another state."}, "notes": ["A learned potential took the relaxation's first steps, and DFT finished it. No distortion of lower symmetry was looked for, except any that an order of spins or orbitals brings, so the crystal may be unstable against one.", "The values with spin–orbit coupling rest on a further run, with no atom moved. All the others leave it out. In our tests on six compounds, our DFT code and VASP differed by 0.01 eV per atom on average in the coupling's effect on the formation energy.", "The hull is built from a list of measured and predicted phases of these elements, in the same method. Most of those were relaxed by a learned potential and then loosely by DFT, which in a few left the potential's cell as it was.", "Without spin–orbit coupling, which lowers free atoms of Tl, Pb, Bi and Po, the cohesive energy is too high.", "A label such as F1 counts that element's sites, in the structure's order.", "The formation energy is relative to hcp Tl, hcp Cd and F₂ molecules.", "Our list of phases has no other structure of this formula, so none was compared.", "Without spin–orbit coupling, the gap in r²SCAN of a halide of Tl or Pb is typically about 10% too narrow.", "With spin–orbit coupling a gap in r²SCAN is usually too narrow, so it needn't be nearer the real one than the gap without."], "structure": {"cell": {"a": 4.402, "c": 13.691}, "sites": [["Tl", "4e", 0, 0, 0.3518], ["Cd", "2a", 0, 0, 0], ["F", "4c", 0, 0.5, 0], ["F", "4e", 0, 0, 0.1624]], "relaxed_in": "r²SCAN", "before_relaxation": {"source": "a calculated one from the Alexandria database", "space_group": "I4/mmm", "cell": {"a": 4.501, "c": 13.884}, "sites": [["Tl", "4e", 0, 0, 0.3516], ["Cd", "2a", 0, 0, 0], ["F", "4c", 0, 0.5, 0], ["F", "4e", 0, 0, 0.1625]]}}, "values": {"formation_energy_eV_per_atom": -2.125, "energy_above_hull_meV_per_atom": 27, "cohesive_energy_eV_per_atom": 3.37, "band_gap_eV": 3.97, "gap_is_direct": false, "least_direct_gap_eV": 4.04, "density_g_per_cm3": 7.48, "volume_Å3_per_atom": 18.95, "magnetic_order": "none", "formation_energy_with_spin_orbit_eV_per_atom": -2.067, "band_gap_with_spin_orbit_eV": 3.8, "least_direct_gap_with_spin_orbit_eV": 3.86, "dimensions_of_bonding": 3, "is_polar": false, "nearest_neighbours_Å": {"Cd–F": 2.2, "Tl–F": 2.59}, "neighbours": {"Tl": "5 F (1 at 2.59 and 4 at 2.99 Å) [4 more F at 3.12 Å]", "Cd": "6 F (4 at 2.20 and 2 at 2.22 Å) [CdF₆ octahedron]", "F1": "2 Cd at 2.20 Å (180° apart) and 4 Tl at 2.99 Å", "F2": "1 Cd at 2.22 Å and 1 Tl at 2.59 Å (Cd–F–Tl 180°)"}, "shortest_distances_of_other_pairs_Å": {"Tl–Cd": 3.72}, "lowest_mixture_of_other_formulas": [{"formula": "TlCdF3", "space_group": "Pbam", "share_of_atoms": 0.714, "formation_energy_eV_per_atom": -2.26, "structure_is_from": "the Materials Project"}, {"formula": "TlF", "space_group": "Pbcm", "share_of_atoms": 0.286, "formation_energy_eV_per_atom": -1.882, "structure_is_from": "the Materials Project"}], "energy_above_that_mixture_meV_per_atom": 27}, "notes_on_the_results": {"notes": ["Through its 5 F, Tl shares a face with 1 Tl, edges with 4 Cd, and corners with 8 Tl (Tl–F–Tl 95 to 180°) and 1 Cd. Through its 6 F, Cd shares edges with 8 Tl, and corners with 2 Tl and 4 Cd (Cd–F–Cd 180°).", "The strongest bonds, judged by their lengths, form layers, but the longer bonds between those, of which the shortest is Tl–F at 2.99 Å, add up to enough for the network to count as three-dimensional.", "No moments survive from a start with parallel spins.", "The band gap is indirect, from the zone-boundary point k = (0.5, 0, 0.5) to a point near k = (0.55, 0, 0). At their nearest, the two edges' k-points lie 0.24 Å⁻¹ apart. The least direct gap lies at a point near k = (0.53, 0, 0.04). Here k is in the reciprocal axes of the conventional cell."]}, "run_times": {"relaxation_and_ground_state": ["The learned potential PET-MAD, first guess at the structure, which DFT may not use (7 atoms): 10 s on 4 vCPUs (AMD EPYC).", "Our DFT code, r²SCAN single point, 2 runs (7 atoms, 75 k-points): 3 s and 7 s (spin-polarised) on 4 vCPUs (Intel Xeon).", "Our DFT code, r²SCAN relaxation, 2 runs (7 atoms): 7 s (288 k-points, 2 steps) and 9 s (75 k-points, 5 steps) on 4 vCPUs (Intel Xeon).", "Our DFT code, r²SCAN single point with band energies, 3 runs (7 atoms, 75 k-points): from 4 s (bands at 22 k-points) to 7 s (bands at 54 k-points) on 4 vCPUs (Intel Xeon), summing to 16 s.", "Our DFT code, r²SCAN+SOC single point with band energies (7 atoms, 75 k-points, bands at 11 k-points): 7 s on 4 vCPUs (Intel Xeon).", "Our DFT code, r²SCAN+SOC single point with band energies (7 atoms, 75 k-points, with a search for the band edges over many further k-points): 3 s on 16 vCPUs (AMD EPYC).", "Together these used 4.7 vCPU-minutes."]}}